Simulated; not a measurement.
{"formula": "BaSrAg4", "space_group": "Immm", "property": "plasma frequency and Fermi velocity", "method": {"name": "r²SCAN", "program": "The DFT code and BoltzTraP2 26.3.1", "known_error": "In our tests on 28 metals, its plasma frequencies missed the measured ones by 13% in the median and were mostly too high, most of all in the magnets Fe and FeSn, at 1.7 and 2.6 times the measured."}, "notes": ["BoltzTraP2 interpolated the bands from 1408 irreducible k-points. The sums over the Fermi surface are at 300 K, without spin–orbit coupling. The plasma frequency is Drude's, unscreened. All electrons are taken to have one mean free path λ, which isn't calculated. Correlations that make electrons heavier are left out."], "structure": {"cell": {"a": 4.787, "b": 8.347, "c": 8.477}, "sites": [["Ba", "2a", 0, 0, 0], ["Sr", "2c", 0.5, 0.5, 0], ["Ag", "8l", 0, 0.3338, 0.2432]], "relaxed_in": "r²SCAN", "starting_structure": "a calculated one from the Alexandria database"}, "values": {"plasma_frequency_eV": 4.2, "rms_fermi_velocity_1e5_m_per_s": 7.45, "resistivity_times_mean_free_path_1e-16_ohm_m2": 21.4, "lowest_plasma_frequency_eV": 3.48, "highest_plasma_frequency_eV": 4.62, "resistivity_times_mean_free_path_along_best_axis_1e-16_ohm_m2": 18.3, "resistivity_times_mean_free_path_along_worst_axis_1e-16_ohm_m2": 29.9}, "ground_state": {"method": "r²SCAN", "program": "dft", "energy_above_hull_meV_per_atom": 11, "magnetic_order": "none"}, "notes_on_the_results": {"notes": ["The plasma frequency is 4.62 eV along a, 4.41 along b and 3.48 along c, with a root mean square of 4.20. On their own k-mesh, these sums have 0.34 states per eV and atom at the Fermi level.", "The resistivity times λ is 18.3 × 10⁻¹⁶ Ω m² along a, 19.3 along b and 29.9 along c, with a harmonic mean of 21.4."]}, "run_times": {"this_property": ["r²SCAN single point with band energies (6 atoms, 256 k-points, bands at 89 k-points): 18 s on 4 vCPUs (AMD EPYC).", "r²SCAN single point with band energies, 6 runs (6 atoms, 256 k-points): from 9 s (bands at 320 k-points) to 23 s (bands at 1,408 k-points) on 16 vCPUs (AMD EPYC), summing to 80 s.", "BoltzTraP2, band interpolation and Boltzmann transport, 4 runs (6 atoms, 4 bands): from 5 s (89 irreducible k-points) to 15 s (1,408 irreducible k-points) on 4 vCPUs, summing to 33 s.", "Together these used 25 vCPU-minutes."]}}